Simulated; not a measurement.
{"formula": "Ni3S2", "space_group": "Cmcm", "property": "plasma frequency and Fermi velocity", "method": {"name": "r²SCAN", "program": "The DFT code and BoltzTraP2 26.3.1", "known_error": "In our tests on 28 metals, its plasma frequencies missed the measured ones by 13% in the median and were mostly too high, most of all in the magnets Fe and FeSn, at 1.7 and 2.6 times the measured."}, "notes": ["BoltzTraP2 interpolated the bands from 640 irreducible k-points. The sums over the Fermi surface are at 300 K, without spin–orbit coupling. The plasma frequency is Drude's, unscreened. All electrons are taken to have one mean free path λ, which isn't calculated. Correlations that make electrons heavier are left out.", "These are the figures of the magnetic order that is given, and can change much with that order."], "caution": "The crystal's structure or ground state is in some doubt; see the notes after the results.", "structure": {"cell": {"a": 3.219, "b": 11.11, "c": 6.795}, "sites": [["Ni", "4c", 0, 0.4643, 0.25], ["Ni", "8f", 0, 0.3337, 0.5684], ["S", "4a", 0, 0, 0], ["S", "4c", 0, 0.2593, 0.25]], "relaxed_in": "r²SCAN", "starting_structure": "a calculated one from the Open Quantum Materials Database"}, "values": {"plasma_frequency_eV": 2.78, "rms_fermi_velocity_1e5_m_per_s": 2.69, "resistivity_times_mean_free_path_1e-16_ohm_m2": 18.4, "lowest_plasma_frequency_eV": 2.11, "highest_plasma_frequency_eV": 3.11, "resistivity_times_mean_free_path_along_best_axis_1e-16_ohm_m2": 15.1, "resistivity_times_mean_free_path_along_worst_axis_1e-16_ohm_m2": 31.6}, "ground_state": {"method": "r²SCAN", "program": "dft", "energy_above_hull_meV_per_atom": 137, "magnetic_order": "antiferromagnetic"}, "notes_on_the_results": {"notes": ["The plasma frequency is 3.11 eV along a, 3.01 along c and 2.11 along b, with a root mean square of 2.78.", "The resistivity times λ is 15.1 × 10⁻¹⁶ Ω m² along a, 15.3 along c and 31.6 along b, with a harmonic mean of 18.4.", "The remaining notes are on the crystal's structure and ground state.", "The crystal lies 137 meV per atom above another structure of this formula, a measured one (COD 9000564) in space group R32.", "Only some starts reach its moments, and DFT often gives such a metal moments that the real one lacks, so this one's may not be real."]}, "run_times": {"this_property": ["r²SCAN single point with band energies, 6 runs (20 atoms, 392 k-points, spin-polarised): from 49 s (bands at 102 k-points) to 80 s (bands at 320 k-points) on 16 vCPUs (AMD EPYC), summing to 6.4 min.", "BoltzTraP2, band interpolation and Boltzmann transport, 3 runs (20 atoms): from 5 s (20 bands, 102 irreducible k-points) to 8 s (22 bands, 640 irreducible k-points) on 4 vCPUs (Intel Xeon), summing to 18 s.", "Together these used 1.7 vCPU-hours."]}}